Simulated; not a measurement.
{"series": "Ions by the loss of F from MF3Cl2, in the gas", "what_changes": "the central atom, M", "about": "These values are gathered from the members' own records, and the series may have further members that aren't given here. A pair of members is compared in the methods that have both. The methods disagree on it if two put it in opposite orders, each by more than any stated margin, and it's otherwise too close to tell if one is within that margin. Signs are counted likewise. A percentage is null where the mean size is within the margin. Agreement between methods doesn't show that they're right.", "quantities": [{"quantity": "the threshold at 0 K of dissociative attachment, with the electron on what is lost, in eV", "methods_and_checks": ["A threshold is the least energy that an electron has to bring for the parts at rest, with no barrier or resonance calculated, and a negative one means that the step gives out energy. Single points in PySCF, in a triple-zeta basis with diffuse functions (quadruple zeta for CCSD(T)), on ωB97X-D3(BJ) structures, with a shared spin–orbit shift and, unless the value is vertical, zero-point energy. A member may never have been made. Each ion has the lowest form that any start reached. Other isomers weren't searched for, and may lie lower. Thresholds of attachment aren't checked against measurements."], "members": [{"member": "e⁻ + NbF3Cl2 → NbF2Cl2 + F⁻", "ωB97M-V": 1.44, "PBE0-D3(BJ)": 1.52, "r²SCAN-D4": 1.84, "B2GP-PLYP-D3(BJ)": 1.54, "CCSD(T)": 1.56}, {"member": "e⁻ + TaF3Cl2 → TaF2Cl2 + F⁻", "ωB97M-V": 2.32, "PBE0-D3(BJ)": 2.37, "r²SCAN-D4": 2.56, "B2GP-PLYP-D3(BJ)": 2.4, "CCSD(T)": 2.39}, {"member": "e⁻ + MoF3Cl2 → MoF2Cl2 + F⁻", "ωB97M-V": 0.26, "PBE0-D3(BJ)": 0.37, "r²SCAN-D4": 0.7, "B2GP-PLYP-D3(BJ)": 0.36, "CCSD(T)": 0.36}, {"member": "e⁻ + WF3Cl2 → WF2Cl2 + F⁻", "ωB97M-V": 1.42, "PBE0-D3(BJ)": 1.51, "r²SCAN-D4": 1.76, "B2GP-PLYP-D3(BJ)": 1.49, "CCSD(T)": 1.45}], "agreement": {"margin": 0.05, "all methods": {"on_each_member's_sign": {"agree": 4, "disagree": 0}, "on_each_pair's_order": {"agree": 5, "disagree": 0, "too_close_to_tell": 1}}, "PBE0-D3(BJ) against ωB97M-V": {"on_each_member's_sign": {"agree": 4, "disagree": 0}, "on_each_pair's_order": {"agree": 5, "disagree": 0, "too_close_to_tell": 1}, "mean_difference": 0.0825, "mean_absolute_difference_as_percent_of_the_mean_size": 6.1, "mean_absolute_difference_in_changes_between_members_as_percent_of_their_mean_size": 3.1}, "r²SCAN-D4 against ωB97M-V": {"on_each_member's_sign": {"agree": 4, "disagree": 0}, "on_each_pair's_order": {"agree": 5, "disagree": 0, "too_close_to_tell": 1}, "mean_difference": 0.355, "mean_absolute_difference_as_percent_of_the_mean_size": 26.1, "mean_absolute_difference_in_changes_between_members_as_percent_of_their_mean_size": 10.6}, "B2GP-PLYP-D3(BJ) against ωB97M-V": {"on_each_member's_sign": {"agree": 4, "disagree": 0}, "on_each_pair's_order": {"agree": 5, "disagree": 0, "too_close_to_tell": 1}, "mean_difference": 0.0875, "mean_absolute_difference_as_percent_of_the_mean_size": 6.4, "mean_absolute_difference_in_changes_between_members_as_percent_of_their_mean_size": 1.8}, "CCSD(T) against ωB97M-V": {"on_each_member's_sign": {"agree": 4, "disagree": 0}, "on_each_pair's_order": {"agree": 5, "disagree": 0, "too_close_to_tell": 1}, "mean_difference": 0.08, "mean_absolute_difference_as_percent_of_the_mean_size": 5.9, "mean_absolute_difference_in_changes_between_members_as_percent_of_their_mean_size": 4.8}}}, {"quantity": "the threshold at 0 K of dissociative ionisation, in eV", "methods_and_checks": ["A threshold is the least energy that an electron has to bring for the parts at rest, with no barrier or resonance calculated, and a negative one means that the step gives out energy. Single points in PySCF, in a triple-zeta basis with diffuse functions (quadruple zeta for CCSD(T)), on ωB97X-D3(BJ) structures, with a shared spin–orbit shift and, unless the value is vertical, zero-point energy. A member may never have been made. Each ion has the lowest form that any start reached. Other isomers weren't searched for, and may lie lower. The check that follows covers only the members that are marked as within it. On 16 measured thresholds of dissociative ionisation (of halomethanes, three hydrides and three carbonyls), ωB97M-V is off by a mean of 0.25 eV (2.1%), which passes the limit of 3% that was set beforehand, as do its trends."], "members": [{"member": "e⁻ + NbF3Cl2 → NbF2Cl2⁺ + F + 2 e⁻", "ωB97M-V": 12.92, "PBE0-D3(BJ)": 12.77, "r²SCAN-D4": 12.94, "B2GP-PLYP-D3(BJ)": 12.84, "CCSD(T)": 12.92}, {"member": "e⁻ + TaF3Cl2 → TaF2Cl2⁺ + F + 2 e⁻", "ωB97M-V": 13.1, "PBE0-D3(BJ)": 12.95, "r²SCAN-D4": 13.11, "B2GP-PLYP-D3(BJ)": 13.05, "CCSD(T)": 13.1}, {"member": "e⁻ + MoF3Cl2 → MoF2Cl2⁺ + F + 2 e⁻", "ωB97M-V": 12.78, "PBE0-D3(BJ)": 12.65, "r²SCAN-D4": 12.81, "B2GP-PLYP-D3(BJ)": 12.66, "CCSD(T)": 12.76}, {"member": "e⁻ + WF3Cl2 → WF2Cl2⁺ + F + 2 e⁻", "ωB97M-V": 13.06, "PBE0-D3(BJ)": 12.9, "r²SCAN-D4": 13.04, "B2GP-PLYP-D3(BJ)": 12.96, "CCSD(T)": 13.02}], "agreement": {"margin": 0.05, "all methods": {"on_each_member's_sign": {"agree": 4, "disagree": 0}, "on_each_pair's_order": {"agree": 5, "disagree": 0, "too_close_to_tell": 1}}, "PBE0-D3(BJ) against ωB97M-V": {"on_each_member's_sign": {"agree": 4, "disagree": 0}, "on_each_pair's_order": {"agree": 5, "disagree": 0, "too_close_to_tell": 1}, "mean_difference": -0.147, "mean_absolute_difference_as_percent_of_the_mean_size": 1.1, "mean_absolute_difference_in_changes_between_members_as_percent_of_their_mean_size": 8.2}, "r²SCAN-D4 against ωB97M-V": {"on_each_member's_sign": {"agree": 4, "disagree": 0}, "on_each_pair's_order": {"agree": 5, "disagree": 0, "too_close_to_tell": 1}, "mean_difference": 0.01, "mean_absolute_difference_as_percent_of_the_mean_size": 0.2, "mean_absolute_difference_in_changes_between_members_as_percent_of_their_mean_size": 14.5}, "B2GP-PLYP-D3(BJ) against ωB97M-V": {"on_each_member's_sign": {"agree": 4, "disagree": 0}, "on_each_pair's_order": {"agree": 5, "disagree": 0, "too_close_to_tell": 1}, "mean_difference": -0.0875, "mean_absolute_difference_as_percent_of_the_mean_size": 0.7, "mean_absolute_difference_in_changes_between_members_as_percent_of_their_mean_size": 20.9}, "CCSD(T) against ωB97M-V": {"on_each_member's_sign": {"agree": 4, "disagree": 0}, "on_each_pair's_order": {"agree": 5, "disagree": 0, "too_close_to_tell": 1}, "mean_difference": -0.015, "mean_absolute_difference_as_percent_of_the_mean_size": 0.1, "mean_absolute_difference_in_changes_between_members_as_percent_of_their_mean_size": 12.7}}}, {"quantity": "the threshold at 0 K of dissociative attachment, with the electron on what remains, in eV", "methods_and_checks": ["A threshold is the least energy that an electron has to bring for the parts at rest, with no barrier or resonance calculated, and a negative one means that the step gives out energy. Single points in PySCF, in a triple-zeta basis with diffuse functions (quadruple zeta for CCSD(T)), on ωB97X-D3(BJ) structures, with a shared spin–orbit shift and, unless the value is vertical, zero-point energy. A member may never have been made. Each ion has the lowest form that any start reached. Other isomers weren't searched for, and may lie lower. Thresholds of attachment aren't checked against measurements."], "members": [{"member": "e⁻ + NbF3Cl2 → NbF2Cl2⁻ + F", "note": "CCSD(T) is unsure, since its triples move it by 0.64 eV for this value. The singlet of NbF2Cl2⁻ lies too close to its triplet to be sure of its spin.", "ωB97M-V": 2.77, "PBE0-D3(BJ)": 2.86, "r²SCAN-D4": 3.39, "B2GP-PLYP-D3(BJ)": 3.01, "CCSD(T)": 2.97}, {"member": "e⁻ + TaF3Cl2 → TaF2Cl2⁻ + F", "ωB97M-V": 3.63, "PBE0-D3(BJ)": 3.8, "r²SCAN-D4": 4.05, "B2GP-PLYP-D3(BJ)": 3.79, "CCSD(T)": 3.63}, {"member": "e⁻ + MoF3Cl2 → MoF2Cl2⁻ + F", "note": "CCSD(T) is unsure, since its triples move it by 0.79 eV for this value.", "ωB97M-V": 0.9, "PBE0-D3(BJ)": 1.1, "r²SCAN-D4": 1.65, "B2GP-PLYP-D3(BJ)": 1.19, "CCSD(T)": 1.04}, {"member": "e⁻ + WF3Cl2 → WF2Cl2⁻ + F", "ωB97M-V": 2.14, "PBE0-D3(BJ)": 2.38, "r²SCAN-D4": 2.72, "B2GP-PLYP-D3(BJ)": 2.31, "CCSD(T)": 2.13}], "agreement": {"margin": 0.05, "all methods": {"on_each_member's_sign": {"agree": 4, "disagree": 0}, "on_each_pair's_order": {"agree": 6, "disagree": 0}}, "PBE0-D3(BJ) against ωB97M-V": {"on_each_member's_sign": {"agree": 4, "disagree": 0}, "on_each_pair's_order": {"agree": 6, "disagree": 0}, "mean_difference": 0.175, "mean_absolute_difference_as_percent_of_the_mean_size": 7.4, "mean_absolute_difference_in_changes_between_members_as_percent_of_their_mean_size": 5.4}, "r²SCAN-D4 against ωB97M-V": {"on_each_member's_sign": {"agree": 4, "disagree": 0}, "on_each_pair's_order": {"agree": 6, "disagree": 0}, "mean_difference": 0.593, "mean_absolute_difference_as_percent_of_the_mean_size": 25.1, "mean_absolute_difference_in_changes_between_members_as_percent_of_their_mean_size": 11.7}, "B2GP-PLYP-D3(BJ) against ωB97M-V": {"on_each_member's_sign": {"agree": 4, "disagree": 0}, "on_each_pair's_order": {"agree": 6, "disagree": 0}, "mean_difference": 0.215, "mean_absolute_difference_as_percent_of_the_mean_size": 9.1, "mean_absolute_difference_in_changes_between_members_as_percent_of_their_mean_size": 5.2}, "CCSD(T) against ωB97M-V": {"on_each_member's_sign": {"agree": 4, "disagree": 0}, "on_each_pair's_order": {"agree": 6, "disagree": 0}, "mean_difference": 0.0825, "mean_absolute_difference_as_percent_of_the_mean_size": 3.7, "mean_absolute_difference_in_changes_between_members_as_percent_of_their_mean_size": 8.7}}}]}